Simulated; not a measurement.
{"formula": "Li2Mg3MnO6", "space_group": "C2/m", "property": "magnetic ground state among collinear orders", "method": {"name": "r²SCAN+U (U = 1.7 eV on Mn)", "program": "dft", "known_error": "On oxides and halides with a U in our tests, it told rightly whether a magnet has a net moment or is an antiferromagnet in 158 of 184, missed measured ordered moments by 0.3 μB on average, and gave an order to 10 of 11 that really have none. Its competing phases and elements may have used any of our builds. Put on one zero, their energies agreed within 0.13 meV per atom in nine of ten, but about one magnetic run in fifty ended in another state."}, "notes": ["The moments are spins alone, and a site's is that within a sphere whose radius is about 0.4 of its atom's shortest bond.", "In our tests on oxides, the gap in r²SCAN with a U missed measured ones by 0.5 eV on average, and was about as often too wide as too narrow."], "caution": "Some of these results are doubtful; see the notes after them.", "structure": {"cell": {"a": 5.103, "b": 8.76, "c": 5, "beta": 110.5}, "sites": [["Li", "4g", 0, 0.1643, 0], ["Mg", "2c", 0, 0, 0.5], ["Mg", "4h", 0, 0.3302, 0.5], ["Mn", "2b", 0, 0.5, 0], ["O", "4i", 0.2719, 0, 0.2358], ["O", "8j", 0.2365, 0.3446, 0.2494]], "relaxed_in": "r²SCAN+U (U = 1.7 eV on Mn)", "starting_structure": "a calculated one from the Alexandria database"}, "values": {"magnetic_order": "ferromagnetic", "kind_of_order_is_decided_in_this_method": false, "net_moment_μB_per_formula_unit": 3.0, "magnetisation_T": 0.33, "site_moments_μB": {"Mn": 2.68}, "list_of_orders": [{"order": "parallel spins", "energy_meV_per_magnetic_atom": 0}, {"order": "spins opposed in all of the Mn–Mn pairs at 5.00 Å and none at 5.07 Å", "energy_meV_per_magnetic_atom": 0.0}, {"order": "spins opposed in none of the Mn–Mn pairs at 5.00 Å and half at 5.07 Å", "energy_meV_per_magnetic_atom": 0.1}, {"order": "spins opposed in all of the Mn–Mn pairs at 5.00 Å and all at 5.07 Å", "energy_meV_per_magnetic_atom": 0.4}]}, "ground_state": {"method": "r²SCAN+U", "program": "dft", "energy_above_hull_meV_per_atom": 45}, "notes_on_the_results": {"notes": ["By their coarse meshes of k-points, the list's energies can be several meV off.", "The magnetic order is undecided, since the lowest states are too close to rank with confidence. One of them has opposed spins and no net moment, and the values are for another.", "This is the lowest state found from eight collinear starts. The list's distances and energies, per Mn, are from rougher runs with fewer k-points, on the structure relaxed from parallel spins. With the full k-points, and relaxed only where that promised a gain, the best other state lies within 0.1 meV per Mn of it. The gap depends on the order: in r²SCAN+U and on the same k-points, another state, with opposed spins and no net moment, has a gap that is 0.45 eV wider. The list leaves out further states, from +1.2 up."]}}